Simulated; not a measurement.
{"formula": "BaRhPt2In4", "space_group": "R-3m", "property": "optical response and colour of a metal", "method": {"name": "r²SCAN", "program": "dft", "known_error": "In our tests on 21 metals, its reflectance near 633 nm missed the measured one by 4 percentage points in the median, but by 19 to 28 in copper, TiN and AuAl₂, and in an earlier test by 38 in VN."}, "notes": ["The spectrum is that of independent particles, without local fields or spin–orbit coupling. The free electrons' damping isn't calculated, but taken as 0.1 eV. The transitions between bands are smeared by 0.1 eV, and their lifetimes, which would smooth peaks and dips, are left out.", "A reflectance is a flat surface's at normal incidence, and the colour is that of its mirror reflection in daylight. They and ε are means over polarisations. The film is free-standing and has that mean ε, and the sunlight is AM1.5G. The sphere is far smaller than the wavelength, and a value for a range is a mean over photon energy.", "The lowest plasmon is taken as the first energy at which ε₁ rises through zero with an ε₂ under 2, or under 5 if that zero is sharp. The strongest peak of energy loss can lie far higher. Over 8 eV ε₁ often grazes zero, so the plasmon can be many eV wide, and another zero could have counted. Its energy hasn't been tested against measurement."], "values": {"unscreened_plasma_energy_of_free_electrons_eV": 4.4, "least_unscreened_plasma_energy_over_polarisations_eV": 2.21, "polarisation_of_plasmon_and_onset": "across c", "lowest_plasmon_eV": 11.17, "interband_onset_eV": null, "reflectance_percent": {"450 nm": 38, "550 nm": 50, "633 nm": 56, "650 nm": 58}, "permittivity_at_633_nm": {"ε1": -4.5, "ε2": 13}, "interband_ε2": {"0.5 eV": 27, "0.75 eV": 36, "1 eV": 29, "1.25 eV": 24, "1.5 eV": 19, "2 eV": 12, "3 eV": 8.6, "5 eV": 7.2}, "plasmonic_quality_−ε1/ε2_at_633_nm": 0.35, "colour_CIELAB": {"L*": 76, "a*": 3, "b*": 13, "C*": 13}, "sunlight_absorbed_by_an_opaque_piece_percent": 43, "daylight_through_a_10_nm_film_percent": 40, "width_of_hyperbolic_range_eV": 0.0, "absorption_of_a_small_sphere_in_water_um2_per_um3": {"400 to 700 nm": 24, "700 to 1350 nm": 5.5}, "mean_interband_ε2_from_800_to_2500_nm": 28}, "structure": {"cell": {"a": 4.543, "c": 31.036}, "sites": [["Ba", "3a", 0, 0, 0], ["Rh", "3b", 0, 0, 0.5], ["Pt", "6c", 0, 0, 0.226], ["In", "6c", 0, 0, 0.1354], ["In", "6c", 0, 0, 0.4088]], "relaxed_in": "r²SCAN", "starting_structure": "a calculated one from the Alexandria database"}, "ground_state": {"method": "r²SCAN", "program": "dft", "energy_above_hull_meV_per_atom": 91, "magnetic_order": "none"}, "notes_on_the_results": {"notes": ["The free electrons' plasma energy is 4.40 eV (5.2 across c and 2.2 along c). The plasmon is given for light polarised across c, where the crystal conducts best. That polarisation's ε₁ first rises through zero at 2.66 eV, but with an ε₂ of 7.8 that is too damped to count as a plasmon. The lowest zero that is sharp, or has little loss, is the plasmon at 11.17 eV.", "Up to 8 eV, the mean ε₂ of the transitions between bands has local peaks of 36 at 0.7 eV and 5.9 at 7.0 eV. For light polarised across c, the ε₂ of the transitions between bands is already over 1 at 0.3 eV, the lowest energy that is looked at, so no onset is given. A clear window, in which it stays under 1 just above the plasmon, is looked for only where the plasmon lies under 5 eV.", "At 633 nm, depending on the polarisation, it reflects 58% across c and 53% along c, a contrast of 6 points by the unrounded values.", "Between 0.5 and 5 eV, a small sphere of it in water absorbs with its most prominent peak at 2.48 eV, where its cross-section for each volume is 30 μm² per μm³ and ε is −2.2 + 7.7i for the polarisation that absorbs most. By 5 eV that cross-section has risen further, to 70. The sphere's plasmon needs ε₁ near −3.5 and a small ε₂.", "From 0.39 eV to 1.88 eV, ε₁ is negative for one polarisation and positive for another, and that is the widest of several such stretches. But to count as hyperbolic it has to be larger in size than ε₂ in both, and no such range is 0.05 eV wide. Within that stretch it comes nearest at 0.56 eV, where ε is −45 + 51i across c and 19 + 23i along c."]}, "run_times": {"this_property": ["r²SCAN single point with independent-particle optics (8 atoms, 392 k-points, 132 bands, k·p interpolation between the k-points): 59 s on 4 vCPUs (AMD EPYC)."]}}